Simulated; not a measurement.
{"fragment": "IrCl(CO)", "formula": "IrCOCl", "face": "IrAl(110)", "about": "Part of a network of reactions for the thermal atomic layer deposition of IrAl on itself. The slab was cut from the crystal at rev-vdW-DF2's lattice (a = 3.006 Å), and is 6.5 Å thick, with its lowest 50% of atoms held and Al and Ir outermost. In rev-vdW-DF2 it had the lowest surface energy, by only 1 to 3%, of 8 endings of 5 low-index faces that aren't polar, each in its smallest cell, at chemical potentials midway between those of the film's equilibria with its two neighbouring solids. In rev-vdW-DF2's tests of this slab with Cl, CO and an adatom, a finer k-mesh than the energies' moved an energy of adsorption by up to 0.04 eV (2.2%), a wider cell (where the site was the same) by 0.02 eV (1.0%), and more held layers by 0.08 eV (4.1%), where the percentages are of those energies' mean size.", "method": "Plane-wave PAW DFT. rev-vdW-DF2 made the structures and vibrations, from starts that learned potentials proposed, and r²SCAN+rVV10, optB88-vdW and RPBE are single points on those structures. optB88-vdW is close kin to rev-vdW-DF2, so their agreement shows little, and RPBE has no dispersion, so it binds large fragments too weakly. A star marks what is adsorbed. Each fragment is alone in its cell on a clean face, where a film that grows is crowded and rough. Energies are electronic, with no zero-point energy unless they say so. The slab is Al32Ir32, with its lowest 32 atoms held, in a cell of 1.02 nm² by 22.5 Å, with a dipole correction. Its k-mesh is 2×2 shifted for structures and 3×3 for energies, which are extrapolated from a Gaussian smearing of 0.2 eV. Each energy had a search for lower electronic states. rev-vdW-DF2's also tested for a magnet, and the other methods have spin only where it found one. Free molecules and solids were relaxed in rev-vdW-DF2 too, in cells and meshes of their own, and each method has one cutoff for them and the slab. Atoms count as bonded within 1.22 times the sum of their covalent radii plus 0.1 Å, and hollows of different stacking aren't told apart. Wavenumbers are with the slab held still, so by the reduced mass the stretch of a bond to one of its atoms is too low, by up to about half where that atom is much the lighter.", "search": "The learned potential PET-MAD relaxed 112 starts, which were made by docking it at random sites. It then tried 64 changes to the lowest. Another learned potential relaxed 144 more starts. DFT relaxed 2 of the proposed structures.", "known_errors": ["Against 9 binding energies of H, O and small molecules on Ru, Rh and Ir, derived from measurements, the mean absolute error was 0.33 eV (29% of the mean size) in rev-vdW-DF2, 0.49 (43%) in r²SCAN+rVV10, 0.33 (29%) in optB88-vdW and 0.29 (25%) in RPBE. In rev-vdW-DF2, all of them were too strong. RPBE's error is mostly that of NH₃ and two alkanes, which it binds too weakly or not at all. In rev-vdW-DF2, 7 differences between them of over 0.2 eV (0.61 on average) were 25% off, and 100% had the right sign. So rev-vdW-DF2 missed our pass mark (0.2 eV and 25%, with differences under 50% off and 85% right in sign). Trends between faces are barely tested. No measured case had a halogen, a precursor or a large ligand, or was on Mo or a compound.", "In all 26 whole reactions that were checked against tabulated enthalpies (of metal halides, carbonyls and RuO₄), all four methods put the way from the gaseous precursor to the film too far uphill, by a mean 1.6 to 1.9 eV a molecule (47% to 57% of the mean size). Their spread doesn't show this error, and how it's shared among the steps is unknown.", "A random 75 early fragments were searched again, about three times as hard and from another seed. In rev-vdW-DF2 that found a state over 0.1 eV lower (3% of a mean formation energy) in 6 of them, by at most 0.8 eV. The larger ones among them had had about 50 to 65 starts on PET-MAD, where later ones have 112."], "first_starts_that_became_something_else_on_PET-MAD": {"Ir(CO)* + Cl*": 12}, "formation_energy_eV": {"reaction": "Ir(solid) + CH4(g) + H2O(g) + HCl(g) → IrCl(CO)* + 3.5 H2(g)", "rev-vdW-DF2": 0.71, "r²SCAN+rVV10": 0.79, "optB88-vdW": 0.5, "RPBE": 1.27, "range": "0.77 eV, 94% of their mean size (0.29 eV without RPBE)", "signs": "agree"}, "in_rev-vdW-DF2": {"bonded": "Ir to 2 Al and 2 Ir; Cl to 1 Ir", "bonds_to_the_slab_Å": {"Ir1–Al(s)": [2.41, 2.41], "Ir1–Ir(s)": [2.81, 2.85], "Cl4–Ir(s)": [2.5]}, "own_bonds_Å": {"Ir1–C2": 1.85, "C2–O3": 1.16, "Ir1–Cl4": 2.36}, "bader_charge_e": -1.21, "bader_charges_e": {"Ir1": -0.6, "C2": 0.9, "O3": -1.11, "Cl4": -0.4}, "work_function_eV": {"clean": 5.22, "with_it": 5.54}, "d_band_centre_of_the_bonded_atoms_when_clean_eV": -1.69, "largest_move_of_a_slab_atom_Å": 0.18, "wavenumbers_cm-1": "47 57 79 96 119 130 175 273 416 467 524 1963", "poses_and_their_eV_above_it_on_the_structures_mesh": [["Ir to 2 Al and 2 Ir; Cl to 1 Ir", 0.0], ["Ir to 2 Al and 2 Ir; C to 1 Ir; Cl to 1 Ir", 0.02]], "structure_Å": "Ir1 0.00 0.00 1.68; C2 -1.26 0.89 2.70; O3 -2.05 1.44 3.34; Cl4 1.85 -1.31 2.35; Al(s) 0.94 1.38 -0.06; Al(s) -0.99 -1.34 -0.06; Ir(s) -1.74 1.23 -0.21; Ir(s) 1.74 -1.23 -0.14"}, "run_times": ["a search for a fragment's poses with the learned potential PET-MAD (68 atoms): 283 s on 16 vCPUs (Intel Xeon).", "relaxations with a learned potential, and not DFT (68 atoms): 26 s on one shared H100.", "rev-vdW-DF2 relaxation of a slab, 3 runs (64 to 68 atoms): 18 to 122 s each on 16 vCPUs (AMD EPYC, Intel Xeon).", "rev-vdW-DF2 single point on a slab, with a search for lower electronic states, 4 runs (64 to 68 atoms): 18 to 701 s each on 16 vCPUs (AMD EPYC, Intel Xeon).", "r²SCAN+rVV10 single point on a slab, with a search for lower electronic states, 2 runs (64 to 68 atoms): 67 to 250 s each on 16 vCPUs (AMD EPYC, Intel Xeon).", "optB88-vdW single point on a slab, with a search for lower electronic states, 2 runs (64 to 68 atoms): 24 to 116 s each on 16 vCPUs (AMD EPYC, Intel Xeon).", "RPBE single point on a slab, with a search for lower electronic states, 2 runs (64 to 68 atoms): 18 to 44 s each on 16 vCPUs (AMD EPYC, Intel Xeon).", "rev-vdW-DF2 force constants of an adsorbate by finite differences in the DFT code (68 atoms): 280 s on 16 vCPUs (AMD EPYC)."]}